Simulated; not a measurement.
{"material": "ZrIr₂ on 6H-SiC(000-1)", "family": "contacts to silicon carbide", "design": {"semiconductor": "6H-SiC", "face": "(000-1)", "contact": "ZrIr2"}, "name": "ZrIr₂ on 6H-SiC(000-1)", "semiconductor": "6H-SiC", "semiconductor_face": "(000-1)", "contact": "ZrIr2", "contact_structure": "relaxed from COD 1522490", "contact_space_group": "Fd-3m", "spin": "none, so any magnetic order is left out", "terminating_element": null, "segregated_element": null, "method": "Periodic cells of alternating semiconductor and contact, each with two interfaces and its own orientation of the contact, which takes the strain. The learned potential PET-MAD chose each cell's endings and arrangement. Our DFT code then relaxed all but the semiconductor's middle in r²SCAN (PAW, 480 eV). A barrier joins r²SCAN's Fermi level to the bulk's HSE06 band edges through the electrostatic potential in that middle, with spin–orbit coupling in the valence edge. It is the named face's, and the interface energy is the mean of that face's and the opposite one's. The interface energy is against the bulk semiconductor and the strained contact, whose strain energy is the learned potential's, at the chemical potentials given, which are in the middle of any range that is left free, and against the pure element for any added atoms. That with no reservoir has each cell at the potentials that favour it least, of those that the two crystals allow. A relaxation has settled once its forces are under 0.12 eV/Å and the next step promises under 0.03 eV, or once they are under 0.35 eV/Å and two steps have gained under 0.03 eV.", "check_against_measurements": {"summary": "This method failed its comparison with measurements on such contacts. Against 8 published barriers of cleanly laid or reacted contacts on bare 6H-SiC, it was 0.39 eV off (root mean square), and 0.18 eV too high on average. Seven more, on oxygen-covered 3C-SiC, were 0.71 eV too low. Over all 15, the difference between two contacts was 0.51 eV off, which is worse than the 0.41 eV of predicting none, and had the right sign in only 12 of 23 pairs that differ by 0.2 eV or more. Most compounds, and interface energies, are unchecked. The calculated gaps are 0.11 to 0.14 eV under the measured ones in Hara's thesis (Kyoto University). So these values are this method's, and aren't known to be a real contact's.", "properties": {}}, "notes": ["with one cell, the barrier is that of the arrangement found, and another search could give a different one", "on this polar face the barrier is rough, as the potential's slope in the semiconductor's middle is followed in a straight line to the face", "every interface is clean and at 0 K; the search lets the outer 3 to 4 Å of each crystal mix, which for a reactive metal can take up most or all of the contact, as that may be only 11 Å thick", "the search is short and can miss the lowest arrangement, and the barriers have no image lowering or band bending", "the k-mesh is shifted to leave out the zone's centre, so states at a band's very edge aren't sampled; a negative barrier means that the Fermi level lies in the band, and its size is rough", "VASP supplied the band edges' small steps from the k-mesh to the true extrema, and the spin–orbit shift", "the search could add or remove outer atoms, so the element that meets the contact needn't be the one that usually ends this face"], "electron_barrier_eV": 1.02, "hole_barrier_eV": 1.89, "hse06_band_gap_eV": 2.91, "interface_energy_J_per_m2": 1.4, "interface_energy_with_no_reservoir_J_per_m2": 2.41, "values_are": "means over the cells", "cells_without_a_result": 0, "barrier_standard_error_eV": 0.27, "barrier_standard_error_is": "from the 0.27 eV by which such a contact's cells usually scatter", "chemical_potentials_against_the_elements_eV": {"Si": -0.36, "C": -0.36, "Zr": -1.12, "Ir": -0.56}, "cells": [{"contact_face": "(111)", "contact_strains_percent": [2.1, 2.1], "area_angstrom2": 24.6, "formula": "C24Ir15Si28Zr6", "electron_barrier_eV": 1.02, "hole_barrier_eV": 1.89, "interface_energy_J_per_m2": 1.4, "rough_electron_barrier_at_the_opposite_face_eV": 1.56, "k_mesh": [6, 6, 1], "largest_force_eV_per_angstrom": 0.099, "relaxation_settled": true, "thickest_mixed_layer_angstrom": 0.0, "contact_atoms": 21, "contact_atoms_over_3.6_angstrom_from_the_semiconductors": 13, "structure_from_the_learned_potential": {"lattice_angstrom": [[4.615, 2.664, 0.0], [-4.615, 2.664, 0.0], [1.295, -1.127, 36.899]], "species": ["Zr", "Ir", "Zr", "Ir", "Ir", "Ir", "Si", "Si", "Si", "Si", "C", "C", "C", "Si", "Si", "Si", "C", "C", "C", "Si", "Si", "Si", "C", "C", "C", "Si", "Si", "Si", "C", "C", "C", "Si", "Si", "Si", "C", "C", "C", "Si", "Si", "Si", "C", "C", "C", "Si", "Si", "Si", "C", "C", "C", "Si", "Si", "Si", "C", "C", "C", "Si", "Si", "Si", "Ir", "Ir", "Ir", "Zr", "Ir", "Zr", "Ir", "Ir", "Ir", "Zr", "Ir", "Zr", "Ir", "Ir", "Ir"], "cartesian_positions_angstrom": [[-1.173, 2.885, -15.611], [1.545, 2.872, -15.012], [-4.211, 2.886, -14.918], [-1.91, 4.244, -12.945], [0.042, 2.299, -12.842], [-2.58, 1.622, -12.816], [-4.602, 2.693, -12.373], [-1.554, 4.427, -10.444], [-0.005, 1.796, -10.413], [-3.055, 1.771, -10.408], [3.083, 3.542, -9.754], [-0.0, 3.566, -9.76], [1.532, 0.89, -9.757], [3.079, 3.551, -7.871], [0.0, 3.557, -7.874], [1.54, 0.892, -7.873], [-1.537, 2.666, -7.248], [1.538, 2.667, -7.247], [0.003, 5.331, -7.244], [-1.538, 2.666, -5.354], [0.001, 0.001, -5.352], [1.538, 2.666, -5.353], [1.539, 0.889, -4.717], [-1.538, 0.889, -4.717], [-0.0, 3.554, -4.717], [1.538, 0.888, -2.831], [-1.538, 0.888, -2.831], [0.0, 3.553, -2.831], [0.0, 1.776, -2.204], [1.538, 4.441, -2.204], [-1.538, 4.441, -2.204], [0.0, 1.776, -0.317], [1.538, 4.441, -0.317], [-1.538, 4.441, -0.317], [-1.538, 2.664, 0.307], [0.0, 0.0, 0.307], [1.538, 2.664, 0.307], [-1.538, 2.664, 2.2], [0.0, 0.0, 2.2], [1.538, 2.664, 2.2], [0.0, 1.776, 2.831], [1.538, 4.441, 2.831], [-1.538, 4.441, 2.831], [-0.002, 1.774, 4.712], [1.537, 4.438, 4.719], [-1.539, 4.438, 4.713], [1.536, 0.892, 5.346], [-1.536, 0.882, 5.349], [-0.005, 3.547, 5.35], [1.537, 0.892, 7.229], [-1.533, 0.88, 7.233], [-0.006, 3.545, 7.236], [-1.55, 2.656, 7.852], [-4.604, 2.659, 7.857], [1.539, 2.669, 7.871], [-1.884, 2.494, 9.704], [-4.295, 2.471, 9.712], [1.557, 3.025, 9.731], [-0.41, 3.318, 11.21], [-1.122, 0.646, 11.269], [1.517, 1.368, 11.327], [1.565, 4.391, 12.912], [-0.159, 1.897, 13.404], [-1.483, 4.372, 13.885], [-3.896, 2.889, 15.273], [1.121, 2.874, 15.521], [-1.4, 1.886, 15.706], [-1.466, 4.36, 17.056], [1.338, 4.506, 17.593], [0.07, 1.716, 18.105], [2.195, 2.907, 19.539], [-1.994, 2.911, 19.646], [0.055, 4.604, 19.878]]}, "structure_relaxed_in_r2scan": {"lattice_angstrom": [[4.615, 2.664, 0.0], [-4.615, 2.664, 0.0], [1.254, -1.172, 36.866]], "species": ["Zr", "Ir", "Zr", "Ir", "Ir", "Ir", "Si", "Si", "Si", "Si", "C", "C", "C", "Si", "Si", "Si", "C", "C", "C", "Si", "Si", "Si", "C", "C", "C", "Si", "Si", "Si", "C", "C", "C", "Si", "Si", "Si", "C", "C", "C", "Si", "Si", "Si", "C", "C", "C", "Si", "Si", "Si", "C", "C", "C", "Si", "Si", "Si", "C", "C", "C", "Si", "Si", "Si", "Ir", "Ir", "Ir", "Zr", "Ir", "Zr", "Ir", "Ir", "Ir", "Zr", "Ir", "Zr", "Ir", "Ir", "Ir"], "cartesian_positions_angstrom": [[-1.143, 2.94, -15.596], [1.552, 2.941, -15.01], [-4.182, 2.929, -14.865], [-1.928, 4.234, -13.017], [0.038, 2.272, -12.844], [-2.604, 1.632, -12.798], [-4.651, 2.661, -12.359], [-1.549, 4.426, -10.44], [-0.01, 1.792, -10.415], [-3.053, 1.754, -10.407], [3.082, 3.535, -9.749], [0.001, 3.555, -9.759], [1.532, 0.883, -9.77], [3.077, 3.544, -7.868], [-0.001, 3.55, -7.873], [1.538, 0.887, -7.878], [-1.54, 2.661, -7.247], [1.537, 2.66, -7.242], [0.002, 5.326, -7.242], [-1.539, 2.663, -5.354], [0.001, -0.002, -5.351], [1.538, 2.662, -5.351], [1.539, 0.887, -4.716], [-1.538, 0.887, -4.717], [-0.0, 3.551, -4.717], [1.538, 0.888, -2.831], [-1.538, 0.888, -2.831], [0.0, 3.553, -2.831], [0.0, 1.776, -2.204], [1.538, 4.441, -2.204], [-1.538, 4.441, -2.204], [0.0, 1.776, -0.317], [1.538, 4.441, -0.317], [-1.538, 4.441, -0.317], [-1.538, 2.664, 0.307], [0.0, 0.0, 0.307], [1.538, 2.664, 0.307], [-1.538, 2.664, 2.2], [0.0, 0.0, 2.2], [1.538, 2.664, 2.2], [0.0, 1.776, 2.831], [1.538, 4.441, 2.831], [-1.538, 4.441, 2.831], [0.003, 1.777, 4.715], [1.542, 4.441, 4.722], [-1.534, 4.442, 4.715], [1.543, 0.895, 5.345], [-1.531, 0.886, 5.348], [0.001, 3.55, 5.35], [1.546, 0.894, 7.23], [-1.528, 0.885, 7.236], [0.003, 3.548, 7.238], [-1.543, 2.66, 7.86], [-4.596, 2.661, 7.854], [1.547, 2.672, 7.87], [-1.876, 2.486, 9.721], [-4.276, 2.476, 9.712], [1.559, 3.028, 9.738], [-0.401, 3.325, 11.22], [-1.106, 0.637, 11.27], [1.533, 1.371, 11.341], [1.575, 4.386, 12.914], [-0.188, 1.891, 13.418], [-1.483, 4.351, 13.844], [-3.907, 2.895, 15.272], [1.088, 2.876, 15.533], [-1.439, 1.87, 15.682], [-1.499, 4.363, 17.046], [1.307, 4.51, 17.593], [0.043, 1.722, 18.099], [2.199, 2.939, 19.528], [-2.014, 2.944, 19.6], [0.04, 4.592, 19.878]]}}], "notes_on_the_results": {"notes": ["the search could add or remove atoms at the chemical potentials given, as if from a reservoir, and the interface energy includes what that gained; had the two crystals been their only source, with pure elements left over, the same cells would give 2.41 J/m², or less if those elements reacted in turn"]}, "run_times": ["structure search with the learned potential PET-MAD (73 atoms): 617 s on 16 vCPUs (AMD EPYC).", "r²SCAN relaxation in our DFT code (73 atoms): 73 s on 16 vCPUs (Intel Xeon).", "r²SCAN single point in our DFT code (73 atoms): 222 s on 16 vCPUs (Intel Xeon)."]}